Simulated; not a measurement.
{"formula": "LuFe6Ge6", "space_group": "P6/mmm", "property": "plasma frequency and Fermi velocity", "method": {"name": "r²SCAN", "program": "The DFT code and BoltzTraP2 26.3.1", "known_error": "In our tests on 28 metals, its plasma frequencies missed the measured ones by 13% in the median and were mostly too high, most of all in the magnets Fe and FeSn, at 1.7 and 2.6 times the measured."}, "notes": ["BoltzTraP2 interpolated the bands from 259 irreducible k-points. The sums over the Fermi surface are at 300 K, without spin–orbit coupling. The plasma frequency is Drude's, unscreened. All electrons are taken to have one mean free path λ, which isn't calculated. Correlations that make electrons heavier are left out.", "These are the figures of the magnetic order that is given, and can change much with that order.", "The remaining notes are on the crystal's structure and ground state.", "r²SCAN can give a metal moments that are too large, or that the real one lacks, and can choose the wrong order."], "values": {"plasma_frequency_eV": 2.4, "rms_fermi_velocity_1e5_m_per_s": 2.82, "resistivity_times_mean_free_path_1e-16_ohm_m2": 25.4, "lowest_plasma_frequency_eV": 2.27, "highest_plasma_frequency_eV": 2.65, "resistivity_times_mean_free_path_along_best_axis_1e-16_ohm_m2": 22.8, "resistivity_times_mean_free_path_along_worst_axis_1e-16_ohm_m2": 26.9}, "structure": {"cell": {"a": 5.096, "c": 8.133}, "sites": [["Lu", "1a", 0, 0, 0], ["Fe", "6i", 0.5, 0, 0.2497], ["Ge", "2c", "1/3", "2/3", 0], ["Ge", "2d", "1/3", "2/3", 0.5], ["Ge", "2e", 0, 0, 0.3444]], "relaxed_in": "r²SCAN", "starting_structure": "a calculated one from the Materials Project"}, "ground_state": {"method": "r²SCAN", "program": "dft", "energy_above_hull_meV_per_atom": 0, "magnetic_order": "antiferromagnetic"}, "notes_on_the_results": {"notes": ["The plasma frequency is 2.27 eV in the ab plane and 2.65 along c, with a root mean square of 2.40. On their own k-mesh, these sums have 0.39 states per eV and atom at the Fermi level.", "The resistivity times λ is 26.9 × 10⁻¹⁶ Ω m² in the ab plane and 22.8 along c, with a harmonic mean of 25.4."]}, "run_times": {"this_property": ["r²SCAN single point with band energies, 5 runs (13 atoms, 600 k-points, spin-polarised): from 32 s (bands at 48 k-points) to 76 s (bands at 320 k-points) on 16 vCPUs (AMD EPYC), summing to 4.6 min.", "BoltzTraP2, band interpolation and Boltzmann transport, 3 runs (13 atoms, 10 bands): from 3 s (48 irreducible k-points) to 4 s (259 irreducible k-points) on 4 vCPUs (Intel Xeon), summing to 10 s.", "Together these used 75 vCPU-minutes."]}}